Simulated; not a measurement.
{"reaction": "MoF5(NMe2) → MoF5 + NMe2", "what": "Loss of NMe2 from (dimethylamido)pentafluoromolybdenum as a radical, in the gas", "ligands": {"NMe2": "dimethylamido"}, "about": "Each species is calculated as one uncharged molecule in vacuum, in its lowest form found, whatever its form in a real solid, liquid or vapour. Molecules are chosen to fill series, and some have never been made.", "series": ["Loss of X from MoF5X as a radical, in the gas", "Loss of NMe2 from Mo(NMe2)Z5 as a radical, in the gas"], "method": {"program": "The DFT code, in Gaussian basis sets, with all electrons and scalar relativity (X2C).", "structures": "Shapes, conformers and spins were searched with the learned potential OrbMol-v2. The lowest few of each spin were then relaxed in PBE0-D3(BJ), which also gave the harmonic vibrations. That used x2c-TZVPPall on C and H, and the energies' basis on other atoms.", "energies": "Single points on those structures, each with a search for lower electronic states, in x2c-TZVPPall (quadruple zeta from K on) with added diffuse functions, and with no counterpoise correction. Open shells are unrestricted, and so is a singlet where that lowers it. Each species has the spin that is lowest in ωB97M-V, which is the main method. ωB97M(2) is a double hybrid. Its second-order term can fail badly for a partly filled d shell, above all in the first row.", "CCSD(T)": "On restricted Hartree–Fock orbitals, in x2c-TZVPPall, plus MP2's change on going to x2c-QZVPPall with added diffuse functions. Hf to Hg instead have cc-pwCVTZ-PP and cc-pwCVQZ-PP, with core potentials. The valence is correlated, with any shells just under it, and the rest is frozen. It isn't extrapolated to a complete basis.", "thermal_terms": "An ideal gas at 1 bar, of rigid rotors with PBE0-D3(BJ)'s unscaled harmonic vibrations. The entropy of modes under about 100 cm⁻¹ is damped by Grimme's formula. Only one conformer counts, so entropies and free energies of floppy molecules are rough. All the methods share these terms, and the spin–orbit shift.", "charges_and_bond_orders": "Intrinsic charges and spin populations come from the DFT code's own form of intrinsic atomic orbitals, and bond orders are Wiberg–Mayer indices in similar orbitals.", "spin_orbit_coupling": "Its shift is that of self-consistent two-component PBE0, in a triple-zeta basis with spin–orbit core potentials on heavy atoms. A light degenerate radical has its first-order lowering instead, and a free F, Cl or Br atom has its hydride's shift plus that lowering (an atom's from the DFT code's built-in PBE atom)."}, "check_against_measurements": "This reaction counts as unchecked, as the check had too few cases like it. On 30 measured transition metals' bond enthalpies (nearly all to F, Cl or methyl, and none of them to Zr or Hf), ωB97M-V is off by a mean of 18 kJ/mol (4.8%), and passes the marks that were set beforehand.", "check_of_the_search": "Of 139 random reactions that were searched again, with 2.5 times the effort and other random starts, 0 of 263 species and 2 of 32 saddles came out over 4 kJ/mol lower. The largest fall in a barrier was 41 kJ/mol (13%). The reaction enthalpies moved by a mean of 0.1 kJ/mol (0.04%). That leaves out 1 whose repeat hadn't ended.", "doubts": ["Some of these results are doubtful; see the notes after them."], "products_less_reactants": {"enthalpy_at_298_K_kJ_per_mol": {"ωB97M-V": 179.8, "PBE0-D3(BJ)": 191.3, "r²SCAN-D4": 222.6, "ωB97M(2)": 216.0, "CCSD(T)": 220.9}, "agreement": "The 5 values agree on its sign. They span 43 kJ/mol, or 24% of ωB97M-V's.", "its_parts_kJ_per_mol": {"ωB97M-V electronic energy": 193.1, "spin–orbit shift": -1.2, "PBE0-D3(BJ) zero-point energy": -14.1, "heating to 298 K": 2.0}, "PBE0-D3(BJ)_entropy_at_298_K_J_per_mol_K": 195, "ωB97M-V_Gibbs_energy_at_1_bar_kJ_per_mol": {"298 K": 122, "500 K": 81, "700 K": 42}, "D3(BJ)_dispersion's_part_of_PBE0's_value_kJ_per_mol": 15.6}, "the_broken_bond_in_PBE0-D3(BJ)": {"ligand": "NMe2", "distances_Å": {"Mo–N": 1.912}, "bond_order": 1.12, "relaxed_force_constant_N_per_m": 390, "ligand's_intrinsic_charge_e": 0.06, "ligand's_Bader_charge_e": -0.1, "electronic_energy_to_part_the_unrelaxed_fragments_kJ_per_mol": 302, "their_relaxation_afterwards_kJ_per_mol": {"the rest": -94, "the ligand": -3}}, "ceilings_on_the_rate": {"method": "A rough ceiling, as no path was searched: the equilibrium constant, times the rate at which the two products would rejoin if every collision of hard spheres 5 Å across did so, and at most kT/h. A barrier to rejoining, a change of spin or the need to line up makes the real rate lower, perhaps by powers of ten. It's the forward rate alone, in the high-pressure limit, so a small molecule at a reactor's pressure can be far slower, and a surface far faster. The rates aren't checked against measurements, and an error of 10 kJ/mol changes one 8-fold at 300 °C. The methods share their entropies, whose error can be tenfold too, and isn't in the spread.", "200 °C": {"log10_of_the_rate_per_s": {"ωB97M-V": 0.2, "PBE0-D3(BJ)": -1.0, "r²SCAN-D4": -4.5, "ωB97M(2)": -3.8, "CCSD(T)": -4.3}, "spread_across_methods_in_powers_of_ten": 4.7, "in_ωB97M-V": {"set_by": "the products' parting", "ΔH_kJ_per_mol": 178, "log10_of_the_prefactor_of_exp(−ΔH/RT)_per_s": 19.9}}, "300 °C": {"log10_of_the_rate_per_s": {"ωB97M-V": 3.7, "PBE0-D3(BJ)": 2.6, "r²SCAN-D4": -0.2, "ωB97M(2)": 0.4, "CCSD(T)": -0.1}, "spread_across_methods_in_powers_of_ten": 3.9, "in_ωB97M-V": {"set_by": "the products' parting", "ΔH_kJ_per_mol": 177, "log10_of_the_prefactor_of_exp(−ΔH/RT)_per_s": 19.8}}, "400 °C": {"log10_of_the_rate_per_s": {"ωB97M-V": 6.1, "PBE0-D3(BJ)": 5.2, "r²SCAN-D4": 2.8, "ωB97M(2)": 3.3, "CCSD(T)": 2.9}, "spread_across_methods_in_powers_of_ten": 3.3, "in_ωB97M-V": {"set_by": "the products' parting", "ΔH_kJ_per_mol": 176, "log10_of_the_prefactor_of_exp(−ΔH/RT)_per_s": 19.7}}}, "species": [{"species": "MoF5(NMe2)", "name": "(dimethylamido)pentafluoromolybdenum", "formula": "C2H6F5MoN", "spin": "singlet", "starts_relaxed": {"by the learned potential": 24, "by DFT, until clearly higher": 1}, "in_PBE0-D3(BJ)": {"bonds_to_the_centre": [{"ligand": "F", "count": 4, "distances_Å": {"Mo–F": 1.844}, "bond_order": 0.76, "relaxed_force_constant_N_per_m": 393, "ligand's_intrinsic_charge_e": -0.45}, {"ligand": "F", "count": 1, "distances_Å": {"Mo–F": 1.859}, "bond_order": 0.7, "relaxed_force_constant_N_per_m": 410, "ligand's_intrinsic_charge_e": -0.46}, {"ligand": "NMe2", "count": 1, "distances_Å": {"Mo–N": 1.912}, "bond_order": 1.12, "relaxed_force_constant_N_per_m": 390, "ligand's_intrinsic_charge_e": 0.06}], "angles_degrees": {"F–Mo–F": [87, 89, 93, 179], "F–Mo–N": [91, 180]}, "centre's_charge_e": {"intrinsic": 2.18, "Bader": 3.1}, "dipole_moment_D": 6.03, "highest_filled_level_eV": -8.41, "orbital_gap_eV": 3.82, "zero_point_energy_kJ_per_mol": 245.8, "entropy_at_298_K_J_per_mol_K": 448, "strongest_harmonic_infrared_bands_[cm⁻¹,km/mol]": [[649, 126], [689, 308], [703, 525], [1000, 59], [3029, 34]], "atoms_Å": "Mo 0.000 0.000 0.000; F -0.799 0.209 -1.648; F -1.279 1.145 0.673; F -1.131 -1.434 0.344; F 0.774 -0.241 1.656; F 1.256 -1.175 -0.665; C 0.711 2.714 -0.941; N 1.164 1.476 -0.353; C 2.576 1.455 -0.054; H 1.247 2.893 -1.879; H -0.356 2.681 -1.142; H 0.923 3.544 -0.260; H 2.868 0.503 0.381; H 3.149 1.622 -0.971; H 2.814 2.258 0.651"}}, {"species": "MoF5", "name": "molybdenum pentafluoride", "formula": "F5Mo", "spin": "doublet", "⟨S²⟩_in_ωB97M-V": 0.752, "starts_relaxed": {"by the learned potential": 16, "by DFT, until clearly higher": 6}, "in_PBE0-D3(BJ)": {"bonds_to_the_centre": [{"ligand": "F", "count": 2, "distances_Å": {"Mo–F": 1.809}, "bond_order": 0.88, "relaxed_force_constant_N_per_m": 308, "ligand's_intrinsic_charge_e": -0.41}, {"ligand": "F", "count": 2, "distances_Å": {"Mo–F": 1.863}, "bond_order": 0.75, "relaxed_force_constant_N_per_m": 431, "ligand's_intrinsic_charge_e": -0.48}, {"ligand": "F", "count": 1, "distances_Å": {"Mo–F": 1.789}, "bond_order": 0.9, "relaxed_force_constant_N_per_m": 513, "ligand's_intrinsic_charge_e": -0.38}], "angles_degrees": {"F–Mo–F": [89, 90, 91, 111, 124, 178]}, "centre's_charge_e": {"intrinsic": 2.16, "Bader": 2.9}, "centre's_intrinsic_spin_population": 0.84, "dipole_moment_D": 0.72, "highest_filled_level_eV": -8.03, "orbital_gap_eV": 3.21, "zero_point_energy_kJ_per_mol": 29.0, "entropy_at_298_K_J_per_mol_K": 363, "strongest_harmonic_infrared_bands_[cm⁻¹,km/mol]": [[218, 48], [236, 8], [660, 242], [703, 349], [776, 226]], "atoms_Å": "Mo 0.000 0.000 0.000; F -1.335 -0.711 -0.993; F 1.244 -0.888 -1.066; F 0.786 1.570 -0.342; F -1.269 0.837 1.077; F 0.437 -1.081 1.383"}}, {"species": "NMe2", "name": "dimethylaminyl radical", "formula": "C2H6N", "smiles": "C[N]C", "spin": "doublet", "⟨S²⟩_in_ωB97M-V": 0.754}], "notes_on_the_results": {"doubts": ["ωB97M-V's reaction energy is 41 kJ/mol below CCSD(T)'s 234 (both electronic), so the main value is unsure."]}, "run_times": ["search over shapes, conformers and spins, with the learned potential OrbMol-v2, 3 runs (6 to 15 atoms): 11 to 52 s each on 4 vCPUs (AMD EPYC, Intel Xeon).", "PBE0-D3(BJ) relaxations and vibrations, in the DFT code (15 atoms): 296 s on 8 vCPUs (AMD EPYC).", "single points in four functionals, with PBE0's charges and bond orders, in the DFT code (15 atoms): 188 s on 8 vCPUs (AMD EPYC).", "PBE0-D3(BJ) relaxations and vibrations, in the DFT code, 2 runs (6 to 9 atoms): 16 to 1,062 s each on 4 vCPUs (AMD EPYC).", "single points in four functionals, with PBE0's charges and bond orders, in the DFT code, 2 runs (6 to 9 atoms): 31 to 83 s each on 4 vCPUs (AMD EPYC).", "PBE0 single points without and with spin–orbit coupling, in the DFT code, 3 runs (6 to 15 atoms): 23 to 39 s each on 4 vCPUs (AMD EPYC).", "CCSD(T) in a triple-zeta basis, and MP2 in a quadruple-zeta one, in the DFT code (15 atoms): 690 s on 16 vCPUs (AMD EPYC).", "CCSD(T) in a triple-zeta basis, and MP2 in a quadruple-zeta one, in the DFT code, 2 runs (6 to 9 atoms): 28 to 428 s each on 8 vCPUs (AMD EPYC).", "PBE0-D3(BJ) single points of the two unrelaxed fragments, in the DFT code (6 atoms): 13 s on 4 vCPUs (AMD EPYC)."]}